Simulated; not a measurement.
{"material": "Er on AlGaN₂(0001)", "family": "contacts to nitride semiconductors", "design": {"semiconductor": "AlGaN2", "face": "(0001)", "contact": "Er"}, "name": "Er on AlGaN₂(0001)", "semiconductor": "AlGaN2", "semiconductor_face": "(0001)", "contact": "Er", "contact_structure": "hcp", "contact_space_group": "P6_3/mmc", "spin": "none, so any magnetic order is left out", "terminating_element": null, "segregated_element": null, "method": "Periodic cells of alternating semiconductor and contact, each with two interfaces and its own orientation of the contact, which takes the strain. The learned potential PET-MAD chose each cell's endings and arrangement. Our DFT code then relaxed all but the semiconductor's middle in r²SCAN (PAW, 480 eV). That build's own runs of the bulk crystals set its energies and levels against tables of the crystals' lattices, energies of formation and HSE06 band edges. Those tables and the comparison with measurements were made beforehand, with older builds of our DFT code. A barrier joins r²SCAN's Fermi level to the bulk's HSE06 band edges through the electrostatic potential in that middle, with spin–orbit coupling in the valence edge. It is the named face's, and the interface energy is the mean of that face's and the opposite one's. The interface energy is against the bulk semiconductor and the strained contact, whose strain energy is r²SCAN's, at the chemical potentials given, which are in the middle of any range that is left free, and against the pure element for any added atoms. What any stress in that crystal adds to their difference is taken out. The comparison with measurements doesn't test that strain energy. The interface energy with no reservoir has each cell at the potentials that favour it least, of those that the two crystals allow with the difference between the two mixed elements held as given. A relaxation has settled once its forces are under 0.12 eV/Å and the next step promises under 0.03 eV, or once they are under 0.35 eV/Å and two steps have gained under 0.03 eV.", "check_against_measurements": {"summary": "This method failed its comparison with measurements on such contacts. Against published electron barriers of 13 contacts on GaN and AlN, it was 1.16 eV off (root mean square), though studies of n-type and p-type layers differ by more than that among themselves. Within one study, the difference between two contacts was 1.00 eV off, which is worse than the 0.42 eV of predicting none. AlGaN₂, BN, most compounds and interface energies are unchecked. That comparison came before the search was made to favour stoichiometric faces, and a rerun of most of its cases was still worse than predicting none. The calculated gaps of GaN and AlN are 3.15 and 5.61 eV, against a measured 3.43 (Liu et al., MRS Proceedings) and 6.02 (Physical Review B 82, 075208, 2010). So these values are this method's, and aren't known to be a real contact's.", "properties": {}}, "notes": ["across this face the ordered alloy is a stack of pure planes, and each face is tried with only three of its four endings, so which parent compound's layer the contact meets, and a surplus of up to a plane, needn't be a preference", "on this polar face the barrier is rough, as the potential's slope in the semiconductor's middle is followed in a straight line to the face", "the 4f electrons of Er are held in the core, as for a trivalent atom", "every interface is clean and at 0 K; the search lets the outer 3 to 4 Å of each crystal mix, which for a reactive metal can take up most or all of the contact, as that may be only 11 Å thick", "the search is short and can miss the lowest arrangement, and the barriers have no image lowering or band bending", "the k-mesh is shifted to leave out the zone's centre, so states at a band's very edge aren't sampled; a negative barrier means that the Fermi level lies in the band, and its size is rough", "VASP supplied the band edges' small steps from the k-mesh to the true extrema, and the spin–orbit shift", "the learned potential was given Y in place of Er", "the two mixed elements' chemical potentials differ as the energies of formation of AlN and GaN do, or as nearly as the contact allows", "in choosing the cells, any more or less N than a stoichiometric face has was priced at whichever end of the semiconductor's range of chemical potentials favours it least", "AlGaN₂ is an ordered crystal, which stands for the alloy with equal parts", "the search could add or remove outer atoms, so the element that meets the contact needn't be the one that usually ends this face"], "caution": "Some of these results are doubtful; see the notes after them.", "electron_barrier_eV": null, "hole_barrier_eV": null, "hse06_band_gap_eV": 4.18, "interface_energy_J_per_m2": -1.99, "interface_energy_with_no_reservoir_J_per_m2": -1.23, "values_are": "means over the cells", "cells_without_a_result": 0, "barrier_standard_error_eV": null, "barrier_standard_error_is": null, "chemical_potentials_against_the_elements_eV": {"Al": -2.6, "Ga": -0.65, "N": -0.65, "Er": 0.0}, "cells": [{"contact_face": "(0001)", "contact_strains_percent": [1.4, 1.4], "area_angstrom2": 34.3, "formula": "Al16Er20Ga16N37", "electron_barrier_eV": null, "hole_barrier_eV": null, "interface_energy_J_per_m2": -1.99, "rough_electron_barrier_at_the_opposite_face_eV": null, "depth_of_the_deepest_atom_whose_bonding_differs_from_the_bulks_angstrom": 5.5, "k_mesh": [6, 6, 1], "largest_force_eV_per_angstrom": 0.093, "relaxation_settled": true, "thickest_mixed_layer_angstrom": 1.8, "contact_atoms": 20, "contact_atoms_over_3.6_angstrom_from_the_semiconductors": 9, "structure_from_the_learned_potential": {"lattice_angstrom": [[6.291, 0.0, 0.0], [-3.145, 5.448, 0.0], [1.416, -1.538, 40.737]], "species": ["Er", "Er", "Er", "N", "N", "Er", "Er", "Er", "N", "N", "N", "N", "Ga", "Ga", "Ga", "Ga", "N", "N", "N", "N", "Al", "Al", "Al", "Al", "N", "N", "N", "N", "Ga", "Ga", "Ga", "Ga", "N", "N", "N", "N", "Al", "Al", "Al", "Al", "N", "N", "N", "N", "Ga", "Ga", "Ga", "Ga", "N", "N", "N", "N", "Al", "Al", "Al", "Al", "N", "N", "N", "N", "Ga", "Ga", "Ga", "Ga", "Al", "Al", "Al", "Al", "N", "N", "N", "N", "Er", "Er", "N", "N", "N", "Er", "Er", "Er", "Er", "Er", "Er", "Er", "Er", "Er", "Er", "Er", "Er"], "cartesian_positions_angstrom": [[0.665, 3.445, -15.289], [3.927, 1.611, -15.277], [-2.533, 5.106, -15.28], [-1.404, 3.407, -13.9], [1.711, 5.197, -13.79], [-0.335, 5.133, -12.684], [-0.484, 1.552, -12.549], [2.89, 3.512, -12.403], [6.293, -0.002, -10.685], [4.712, 2.711, -10.659], [1.567, 2.736, -10.613], [-0.006, 5.436, -10.481], [3.147, 1.795, -9.857], [-1.592, 4.528, -9.852], [1.563, 4.555, -9.838], [0.031, 1.836, -9.802], [-1.584, 4.532, -7.915], [3.145, 1.821, -7.915], [1.582, 4.541, -7.905], [0.002, 1.815, -7.894], [-0.003, 5.448, -7.324], [1.584, 2.729, -7.302], [4.709, 2.724, -7.304], [3.146, 5.441, -7.298], [-0.0, 0.001, -5.429], [-1.574, 2.724, -5.433], [3.142, -0.0, -5.445], [1.572, 2.725, -5.432], [1.57, 4.542, -4.751], [3.144, 1.814, -4.751], [-1.572, 4.541, -4.75], [-0.001, 1.818, -4.748], [1.573, 4.54, -2.798], [3.145, 1.816, -2.798], [-1.573, 4.54, -2.798], [0.0, 1.816, -2.798], [0.0, 0.0, -2.226], [-1.573, 2.724, -2.226], [3.145, 0.0, -2.226], [1.573, 2.724, -2.226], [0.0, 0.0, -0.334], [-1.573, 2.724, -0.334], [3.145, 0.0, -0.334], [1.573, 2.724, -0.334], [1.573, 4.54, 0.334], [3.145, 1.816, 0.334], [-1.573, 4.54, 0.334], [0.0, 1.816, 0.334], [1.573, 4.54, 2.3], [3.145, 1.816, 2.3], [-1.573, 4.54, 2.3], [0.0, 1.816, 2.3], [0.0, 0.0, 2.872], [-1.573, 2.724, 2.872], [3.145, 0.0, 2.872], [1.573, 2.724, 2.872], [-0.004, -0.026, 4.783], [-1.597, 2.74, 4.784], [3.143, 0.001, 4.748], [1.593, 2.734, 4.784], [1.526, 4.563, 5.593], [3.146, 1.766, 5.591], [-1.533, 4.569, 5.592], [-0.002, 1.815, 5.048], [1.574, 4.542, 8.164], [1.578, -0.892, 8.165], [3.164, 1.824, 8.164], [0.01, 1.825, 9.147], [-3.139, 3.64, 8.745], [-1.6, 0.87, 9.066], [-0.015, 3.697, 9.066], [1.642, 0.908, 9.065], [3.154, 0.011, 10.653], [-3.137, 3.642, 10.976], [-2.323, 1.867, 12.344], [1.207, 3.818, 12.348], [1.132, -0.215, 12.343], [-1.038, 0.135, 13.394], [1.992, 1.768, 13.395], [-0.935, 3.574, 13.394], [-3.139, 3.641, 16.665], [3.152, 0.01, 16.666], [0.005, 1.826, 16.687], [2.114, 1.827, 19.544], [-1.046, 3.657, 19.543], [-1.051, 0.006, 19.544], [3.152, 0.016, 22.486], [0.006, 1.833, 22.414], [-3.138, 3.648, 22.432]]}, "structure_relaxed_in_r2scan": {"lattice_angstrom": [[6.291, 0.0, 0.0], [-3.145, 5.448, 0.0], [1.444, -1.576, 40.199]], "species": ["Er", "Er", "Er", "N", "N", "Er", "Er", "Er", "N", "N", "N", "N", "Ga", "Ga", "Ga", "Ga", "N", "N", "N", "N", "Al", "Al", "Al", "Al", "N", "N", "N", "N", "Ga", "Ga", "Ga", "Ga", "N", "N", "N", "N", "Al", "Al", "Al", "Al", "N", "N", "N", "N", "Ga", "Ga", "Ga", "Ga", "N", "N", "N", "N", "Al", "Al", "Al", "Al", "N", "N", "N", "N", "Ga", "Ga", "Ga", "Ga", "Al", "Al", "Al", "Al", "N", "N", "N", "N", "Er", "Er", "N", "N", "N", "Er", "Er", "Er", "Er", "Er", "Er", "Er", "Er", "Er", "Er", "Er", "Er"], "cartesian_positions_angstrom": [[0.638, 3.472, -15.219], [3.932, 1.683, -15.183], [-2.562, 5.148, -15.205], [-1.363, 3.49, -13.82], [1.741, 5.186, -13.716], [-0.306, 5.241, -12.685], [-0.534, 1.585, -12.543], [2.935, 3.577, -12.401], [6.289, -0.015, -10.663], [4.715, 2.686, -10.629], [1.574, 2.732, -10.611], [-0.013, 5.415, -10.483], [3.14, 1.784, -9.881], [-1.59, 4.507, -9.868], [1.563, 4.54, -9.854], [0.04, 1.817, -9.819], [-1.585, 4.521, -7.912], [3.143, 1.808, -7.912], [1.579, 4.532, -7.899], [0.004, 1.804, -7.897], [-0.005, 5.438, -7.33], [1.583, 2.718, -7.312], [4.709, 2.712, -7.316], [3.145, 5.431, -7.306], [0.0, -0.005, -5.428], [-1.573, 2.716, -5.433], [3.142, -0.007, -5.441], [1.573, 2.718, -5.43], [1.57, 4.536, -4.752], [3.145, 1.808, -4.752], [-1.572, 4.533, -4.752], [0.0, 1.811, -4.75], [1.573, 4.54, -2.798], [3.145, 1.816, -2.798], [-1.573, 4.54, -2.798], [0.0, 1.816, -2.798], [0.0, 0.0, -2.226], [-1.573, 2.724, -2.226], [3.145, 0.0, -2.226], [1.573, 2.724, -2.226], [0.0, 0.0, -0.334], [-1.573, 2.724, -0.334], [3.145, 0.0, -0.334], [1.573, 2.724, -0.334], [1.573, 4.54, 0.334], [3.145, 1.816, 0.334], [-1.573, 4.54, 0.334], [0.0, 1.816, 0.334], [1.573, 4.54, 2.3], [3.145, 1.816, 2.3], [-1.573, 4.54, 2.3], [0.0, 1.816, 2.3], [0.0, 0.0, 2.872], [-1.573, 2.724, 2.872], [3.145, 0.0, 2.872], [1.573, 2.724, 2.872], [-0.003, -0.026, 4.773], [-1.594, 2.741, 4.773], [3.145, 0.001, 4.739], [1.597, 2.735, 4.773], [1.53, 4.56, 5.591], [3.15, 1.771, 5.591], [-1.535, 4.568, 5.591], [-0.0, 1.817, 5.069], [1.591, 4.525, 8.147], [1.549, -0.91, 8.147], [3.154, 1.844, 8.147], [0.001, 1.82, 9.094], [-3.144, 3.636, 8.793], [-1.61, 0.859, 9.03], [-0.026, 3.696, 9.031], [1.639, 0.906, 9.029], [3.146, 0.006, 10.528], [-3.144, 3.639, 10.984], [-2.329, 1.877, 12.312], [1.213, 3.814, 12.312], [1.119, -0.222, 12.312], [-1.063, 0.146, 13.314], [1.988, 1.741, 13.315], [-0.919, 3.586, 13.315], [-3.138, 3.646, 16.597], [3.153, 0.015, 16.586], [0.007, 1.831, 16.585], [2.114, 1.828, 19.356], [-1.041, 3.672, 19.344], [-1.055, 0.016, 19.338], [3.159, 0.016, 22.187], [-0.006, 1.831, 22.042], [-3.14, 3.658, 22.064]]}}], "notes_on_the_results": {"why_null": "Values of electron_barrier_eV, hole_barrier_eV, barrier_standard_error_eV, barrier_standard_error_is and rough_electron_barrier_at_the_opposite_face_eV that aren't known to be sound are left out.", "notes": ["in cell 1 one or more of the contact's atoms have at least four N neighbours, as in their nitride, which the mixed layer's thickness can miss; the barrier is that of this reacted interface", "in cell 1 the two interfaces together hold much more N than the semiconductor's formula gives, as the search could add and remove atoms; a real contact with less N to draw on could have another barrier", "a thin film of so reactive a metal may not keep the strain whose energy is taken out of the interface energy, and that strain energy is worth about 0.02 J/m², or under 1% of the interface energy", "in its cell the two crystals have mixed, so the interface isn't abrupt: the barrier there is that of the mixed layer found, and not of the contact's own crystal and face, and the interface energy includes the heat of that reaction, as far as this thin cell and short search let it go", "the search could add or remove atoms at the chemical potentials given, as if from a reservoir, and the interface energy includes what that gained; had the two crystals been their only source, with pure elements left over or the alloy's proportions shifted, the same cells would give −1.23 J/m², or less if those elements reacted in turn", "the learned potential has this contact's own cell up to 4% from r²SCAN's, so its choice of cells is less sure", "the bulk lattices, and any relaxation that isn't's, with its printed forces, are from older builds, which hold a lanthanide's 4f shell in the core by other PAW files: pslibrary's, with an added f projector"]}, "run_times": ["structure search with the learned potential PET-MAD (89 atoms): 548 s on 16 vCPUs (AMD EPYC).", "r²SCAN relaxation in our DFT code (89 atoms): 403 s on 16 vCPUs (Intel Xeon).", "r²SCAN single point of a contact's cell in our DFT code (89 atoms): 86 s on 16 vCPUs (AMD EPYC).", "r²SCAN single point of the bulk semiconductor in our DFT code (4 atoms): 4 s on 16 vCPUs (AMD EPYC).", "r²SCAN single points of the bulk references in our DFT code (4 atoms): 5 s on 8 vCPUs (AMD EPYC).", "r²SCAN single points of the bulk references in our DFT code, 4 runs (1 to 4 atoms): 4 to 7 s each on 16 vCPUs (AMD EPYC, Intel Xeon).", "r²SCAN relaxation of the bulk contact, strained and unstrained, in our DFT code (2 atoms): 11 s on 4 vCPUs (AMD EPYC)."]}